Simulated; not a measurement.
{"formula": "Ca6P2NBr3", "space_group": "C2/m", "property": "Bader charges", "method": {"name": "r²SCAN+rVV10, with Bader's analysis of the density", "program": "our DFT code", "known_error": "In our tests on over 100 crystals, our DFT code's and VASP's mean charges of an element differed by 0.01 e in the median, and by about 0.3 e at most, in perchlorates, where our DFT code's match a calculation with all the electrons."}, "notes": ["A Bader charge is not an oxidation state: in a salt it's usually smaller, and in an alloy it also counts how the atoms share the space.", "Our own script averages the atoms' charges, and gives any maximum of the density on a bond between two like atoms of a non-metal or metalloid to those atoms.", "The remaining notes are on the crystal's structure and ground state.", "The gap in r²SCAN+rVV10 is typically 20 to 30% too narrow, by our tests."], "values": {"mean_charges_e": {"Ca": 1.45, "P": -2.02, "N": -2.06, "Br": -0.87}, "mean_basin_volumes_Å3": {"Ca": 14.1, "P": 37.2, "N": 23.2, "Br": 37.2}}, "structure": {"cell": {"a": 6.992, "b": 12.117, "c": 7.309, "beta": 108.52}, "sites": [["Ca", "4i", 0.2377, 0, 0.8067], ["Ca", "8j", 0.2153, 0.1508, 0.1941], ["P", "4g", 0, 0.333, 0], ["N", "2a", 0, 0, 0], ["Br", "2d", 0, 0.5, 0.5], ["Br", "4h", 0, 0.1651, 0.5]], "relaxed_in": "r²SCAN+rVV10", "starting_structure": "a calculated one from the Alexandria database"}, "ground_state": {"method": "r²SCAN+rVV10", "program": "our DFT code", "energy_above_hull_meV_per_atom": 28, "magnetic_order": "none"}, "run_times": {"this_property": ["Our DFT code, r²SCAN+rVV10 single point with Bader charges (12 atoms, 135 k-points): 11 s on 16 vCPUs (Intel Xeon)."]}}